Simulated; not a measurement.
{"formula": "HoAuAl", "space_group": "Pnma", "property": "plasma frequency and Fermi velocity", "method": {"name": "r²SCAN", "program": "Our DFT code and BoltzTraP2 26.3.1", "known_error": "In our tests on 28 metals, its plasma frequencies missed the measured ones by 13% in the median and were mostly too high, most of all in the magnets Fe and FeSn, at 1.7 and 2.6 times the measured."}, "notes": ["BoltzTraP2 interpolated the bands from 2565 irreducible k-points. The sums over the Fermi surface are at 300 K, without spin–orbit coupling. The plasma frequency is Drude's, unscreened. All electrons are taken to have one mean free path λ, which isn't calculated. Correlations that make electrons heavier are left out.", "The remaining notes are on the crystal's structure and ground state.", "Ho is calculated as trivalent, with its 4f electrons held in the core, so their moment and levels are left out. Its PAW file is pslibrary's, regenerated with an added f projector that was set by agreement with VASP.", "The ground state's values with spin–orbit coupling are our DFT code's without it, plus the changes that VASP finds in r²SCAN, since our DFT code can't add it with our PAW files that hold 4f electrons in the core."], "values": {"plasma_frequency_eV": 3.58, "rms_fermi_velocity_1e5_m_per_s": 4.45, "resistivity_times_mean_free_path_1e-16_ohm_m2": 18.6, "lowest_plasma_frequency_eV": 2.7, "highest_plasma_frequency_eV": 4.63, "resistivity_times_mean_free_path_along_best_axis_1e-16_ohm_m2": 10.9, "resistivity_times_mean_free_path_along_worst_axis_1e-16_ohm_m2": 30.7}, "structure": {"cell": {"a": 7.147, "b": 4.422, "c": 7.732}, "sites": [["Ho", "4c", 0.0084, 0.25, 0.1977], ["Au", "4c", 0.2858, 0.25, 0.9052], ["Al", "4c", 0.1727, 0.25, 0.5782]], "relaxed_in": "r²SCAN", "starting_structure": "a calculated one from the Materials Project"}, "ground_state": {"method": "r²SCAN", "program": "our DFT code", "energy_above_hull_meV_per_atom": 0, "magnetic_order_without_4f_moments": "none"}, "notes_on_the_results": {"notes": ["The plasma frequency is 4.63 eV along b, 3.10 along c and 2.70 along a, with a root mean square of 3.58. On their own k-mesh, these sums have 0.50 states per eV and atom at the Fermi level.", "The resistivity times λ is 10.9 × 10⁻¹⁶ Ω m² along b, 27.1 along c and 30.7 along a, with a harmonic mean of 18.6."]}, "run_times": {"this_property": ["Our DFT code, r²SCAN single point with band energies, 10 runs (12 atoms, 200 k-points): from 15 s (bands at 69 k-points) to 48 s (bands at 1,283 k-points) on 16 vCPUs (AMD EPYC), summing to 3.9 min.", "BoltzTraP2, band interpolation and Boltzmann transport, 5 runs (12 atoms, 6 bands): from 3 s (69 irreducible k-points) to 35 s (2,565 irreducible k-points) on 4 vCPUs (Intel Xeon), summing to 52 s.", "Together these used 66 vCPU-minutes."]}}